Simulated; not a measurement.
{"material": "amorphous Hf₅₉La₄₁ oxynitride with 29% N", "family": "amorphous high-κ oxides", "design": {"base": "Hf", "second": "La", "second_percent": 41, "third": null, "third_percent": 0, "fourth": null, "fourth_percent": 0, "nitrogen": 29}, "nominal_atomic_percent": {"Hf": 22.98, "La": 15.97, "N": 17.71, "O": 43.35}, "method": "One cell of this glass, which learned potentials quenched from the melt and DFT then relaxed. One cell's values scatter about the glass's. Springs kept the hot anions from pairing. So fast a quench leaves more disorder than a real glass has, and the composition may really crystallise or unmix. VASP then calculated the cells in r²SCAN+rVV10 at one k-point, without spin. A cell counts as relaxed if no force is over 0.15 eV/Å. A learned potential proposes how the ions follow a strain or a field, and directions in which it slides are pinned. That can leave one cell's modulus a fifth too high. The moduli are Voigt's averages, an upper bound. Neighbours are counted within 1.32 times the cation's usual distance to its three nearest anions, and their means are over the cations. The mean bond length averages each kind of bond's median. The formation energy is from the elements' crystals and molecules, whose runs had their own cutoff and k-meshes, with no correction. The electrons' responses are plain r²SCAN's. The spectrum is of independent electrons on a finer mesh, with the empty bands raised by HSE06's shift. Tauc's line is fitted where α is 30,000 to 200,000 per cm, and no gap is given where it ends well below the cells' lowest transitions. The index is at 633 nm, from ε∞ in a finite field, with that spectrum's dispersion.", "check_against_measurements": {"summary": "Against measurements on dense films and bulk glasses of oxides and oxynitrides, this method's mean error, and its root-mean-square error in a change, were: density 1% low and 5% (45 cases); Young's modulus 18% low and 21% (29 cases); index 1% high and 3% (34 cases); dielectric constant κ 3% low and 37% (76 cases); Tauc gap 13% low and 23% (31 cases, and 1 with no value). Over amorphous materials of all sorts, they were 1% high and 2% for 50 bond lengths, and 1% high and 13% for 53 coordination numbers. No formation energy or thermal conductivity was compared.", "properties": {"density": {"bar": "met", "least_change_taken_as_resolved": "12%"}, "Young's modulus": {"bar": "missed, with an error in a change of 21% (23% among films), against a bar of 11% and 64% for predicting no change", "least_change_taken_as_resolved": "26%"}, "refractive index": {"bar": "missed, with an error in a change of 4.1% among films, against a bar of 3.5% and 19% for predicting no change", "least_change_taken_as_resolved": "7%"}, "dielectric constant κ": {"bar": "missed, with an error in a change of 37% (45% among films), against a bar of 15% and 90% for predicting no change", "least_change_taken_as_resolved": "57%"}, "Tauc gap": {"bar": "missed, with an error in a change of 23%, against a bar of 9% and 39% for predicting no change", "least_change_taken_as_resolved": "26%"}, "mean bond length": {"bar": "missed, with an error in a change of 2.7% among films, against a bar of 2% and 22% for predicting no change", "least_change_taken_as_resolved": "4%"}, "mean coordination number": {"bar": "missed, with an error in a change of 13% (15% among films), against a bar of 10% and 69% for predicting no change", "least_change_taken_as_resolved": "17%"}}}, "known_limit": "In the comparison with measurements, five of nine films with much La or Zr had a calculated κ of 1.6 to 1.8 times the measured one, though two of LaLuO₃ had a third too little. So a rise in κ that comes from adding either may not be real.", "atoms_in_the_cell": {"Hf": 24, "La": 16, "N": 18, "O": 45}, "density_g_per_cm3": 8.042, "youngs_modulus_gpa": 111.194, "mean_coordination": 5.975, "mean_bond_length_angstrom": 2.26, "formation_energy_ev_per_atom": -3.099, "static_dielectric_constant": 21.266, "refractive_index": 2.262, "tauc_gap_ev": 3.645, "bulk_modulus_gpa": 100.796, "shear_modulus_gpa": 42.243, "electronic_dielectric_constant": 4.859, "hse06_gap_between_levels_at_gamma_ev": 3.293, "failures": [], "structure_from_the_learned_potential": {"cubic_cell_side_angstrom": 11.558, "positions_angstrom": {"Hf": [[10.538, 1.925, 11.482], [10.14, 9.659, 2.189], [8.652, 9.327, 8.188], [7.015, 1.32, 7.498], [4.189, 10.671, 6.268], [6.529, 1.921, 11.352], [1.477, 2.715, 8.8], [1.682, 0.718, 6.208], [11.324, 4.525, 6.957], [1.957, 6.503, 8.494], [4.161, 0.936, 9.64], [2.889, 6.73, 11.422], [7.633, 6.89, 2.936], [2.857, 9.828, 8.96], [10.156, 0.637, 8.495], [7.911, 4.51, 0.939], [8.382, 0.81, 2.35], [10.56, 6.216, 3.567], [2.833, 2.811, 0.478], [1.813, 6.046, 5.191], [4.848, 7.681, 5.461], [8.465, 10.887, 10.871], [8.351, 7.717, 11.478], [11.554, 8.683, 10.007]], "La": [[0.014, 8.932, 6.371], [8.513, 3.832, 9.234], [2.435, 9.183, 3.33], [4.594, 1.077, 3.189], [1.763, 11.308, 0.551], [7.465, 3.339, 4.4], [0.804, 3.081, 3.349], [7.42, 10.051, 4.898], [4.96, 4.491, 9.64], [10.121, 0.708, 5.218], [5.687, 7.989, 8.951], [4.236, 3.587, 6.171], [4.335, 4.98, 2.784], [11.06, 5.636, 0.113], [5.298, 9.596, 0.76], [7.67, 5.982, 6.581]], "N": [[4.266, 8.791, 7.165], [4.529, 1.721, 0.163], [9.511, 4.862, 7.513], [9.057, 1.668, 7.142], [7.628, 8.995, 10.059], [1.396, 10.052, 10.364], [3.295, 4.776, 0.36], [4.354, 10.411, 10.241], [3.751, 6.721, 9.617], [1.0, 2.615, 6.843], [6.783, 7.498, 1.204], [6.534, 3.126, 6.658], [1.114, 6.912, 10.453], [3.032, 0.016, 7.916], [6.072, 1.62, 9.327], [9.242, 10.852, 3.491], [11.132, 2.09, 9.566], [6.719, 3.95, 11.02]], "O": [[9.96, 0.206, 0.922], [0.736, 2.282, 0.949], [0.566, 9.926, 2.105], [9.512, 8.044, 3.287], [9.342, 10.022, 6.344], [10.452, 7.997, 0.058], [0.952, 4.652, 8.781], [5.199, 3.217, 3.966], [4.722, 9.666, 4.537], [8.175, 11.248, 8.678], [9.472, 2.162, 3.454], [8.794, 5.622, 4.436], [3.537, 2.916, 8.574], [0.532, 6.431, 6.837], [6.78, 5.049, 2.639], [2.61, 4.454, 4.337], [10.205, 10.458, 9.856], [2.254, 1.586, 10.413], [3.322, 7.14, 4.277], [6.096, 11.371, 6.468], [7.275, 8.315, 7.146], [0.53, 7.496, 4.33], [8.646, 1.429, 10.563], [2.974, 2.649, 2.435], [8.623, 9.565, 0.897], [2.986, 5.731, 6.829], [7.03, 0.057, 0.736], [5.457, 5.767, 5.538], [8.762, 5.822, 10.827], [2.049, 10.217, 5.544], [3.57, 1.034, 5.354], [9.697, 3.637, 0.294], [11.534, 11.437, 7.162], [6.894, 0.713, 3.724], [9.253, 5.979, 1.847], [3.516, 8.022, 1.253], [6.56, 5.785, 8.626], [10.333, 8.268, 8.344], [0.745, 1.017, 4.432], [1.429, 8.452, 8.207], [7.506, 2.598, 1.643], [3.581, 10.784, 1.995], [6.668, 7.855, 4.427], [0.259, 5.325, 2.296], [11.52, 4.846, 4.906]]}}, "structure_relaxed_by_dft": {"cubic_cell_side_angstrom": 11.558, "positions_angstrom": {"Hf": [[10.533, 1.91, 11.488], [10.149, 9.651, 2.119], [8.659, 9.332, 8.194], [7.023, 1.306, 7.503], [4.197, 10.689, 6.259], [6.533, 1.931, 11.356], [1.475, 2.697, 8.788], [1.684, 0.723, 6.191], [11.324, 4.511, 6.953], [1.937, 6.498, 8.507], [4.156, 0.959, 9.64], [2.864, 6.754, 11.447], [7.65, 6.896, 2.944], [2.85, 9.828, 8.95], [10.166, 0.621, 8.48], [7.917, 4.517, 0.956], [8.381, 0.792, 2.353], [10.568, 6.225, 3.574], [2.809, 2.838, 0.48], [1.819, 6.044, 5.203], [4.835, 7.687, 5.478], [8.436, 10.894, 10.856], [8.353, 7.725, 11.463], [11.538, 8.676, 10.008]], "La": [[0.029, 8.929, 6.378], [8.557, 3.841, 9.271], [2.437, 9.184, 3.334], [4.618, 1.102, 3.17], [1.801, 11.294, 0.532], [7.497, 3.333, 4.415], [0.805, 3.083, 3.356], [7.445, 10.02, 4.917], [4.945, 4.513, 9.685], [10.141, 0.679, 5.184], [5.669, 8.017, 8.944], [4.259, 3.596, 6.177], [4.341, 4.982, 2.796], [11.058, 5.629, 0.142], [5.287, 9.594, 0.767], [7.647, 5.993, 6.594]], "N": [[4.222, 8.812, 7.177], [4.525, 1.768, 0.151], [9.494, 4.821, 7.48], [9.069, 1.624, 7.105], [7.611, 9.002, 10.047], [1.37, 10.061, 10.351], [3.289, 4.806, 0.364], [4.328, 10.405, 10.262], [3.737, 6.748, 9.644], [0.987, 2.617, 6.824], [6.795, 7.477, 1.187], [6.532, 3.101, 6.632], [1.092, 6.896, 10.459], [3.04, 0.035, 7.918], [6.074, 1.611, 9.333], [9.239, 10.826, 3.464], [11.139, 2.071, 9.57], [6.737, 3.962, 11.018]], "O": [[9.95, 0.171, 0.893], [0.73, 2.299, 0.94], [0.581, 9.911, 2.079], [9.51, 8.046, 3.244], [9.367, 9.999, 6.352], [10.461, 8.039, 0.109], [0.954, 4.63, 8.778], [5.218, 3.222, 3.961], [4.728, 9.654, 4.565], [8.161, 11.259, 8.671], [9.495, 2.15, 3.442], [8.797, 5.656, 4.447], [3.542, 2.922, 8.581], [0.533, 6.427, 6.853], [6.787, 5.053, 2.661], [2.613, 4.449, 4.359], [10.171, 10.44, 9.813], [2.254, 1.593, 10.412], [3.315, 7.14, 4.287], [6.11, 11.355, 6.484], [7.266, 8.328, 7.138], [0.525, 7.507, 4.351], [8.647, 1.431, 10.556], [2.982, 2.672, 2.43], [8.593, 9.569, 0.864], [3.006, 5.767, 6.833], [7.018, 0.066, 0.751], [5.466, 5.769, 5.533], [8.789, 5.829, 10.831], [2.032, 10.215, 5.545], [3.587, 1.028, 5.35], [9.696, 3.634, 0.262], [11.549, 11.429, 7.149], [6.911, 0.706, 3.74], [9.264, 5.949, 1.861], [3.505, 8.027, 1.299], [6.535, 5.817, 8.629], [10.31, 8.237, 8.362], [0.759, 1.011, 4.413], [1.411, 8.446, 8.235], [7.526, 2.602, 1.642], [3.607, 10.797, 2.018], [6.651, 7.853, 4.407], [0.281, 5.328, 2.309], [11.513, 4.843, 4.908]]}}, "run_times": ["melt and quench on the learned potential PET-MAD-S 1.6 (with VASP's single points, to correct its pressure), 6 runs (100 to 103 atoms): 8,427 to 10,723 s each on 4 vCPUs (AMD EPYC, Intel Xeon).", "r²SCAN+rVV10 relaxation in VASP, 6 runs (100 to 103 atoms): 544 to 3,971 s each on 16 vCPUs (AMD EPYC, Intel Xeon).", "r²SCAN response to a field in VASP, 4 runs (100 to 103 atoms): 3,270 to 4,370 s each on 16 vCPUs (AMD EPYC).", "r²SCAN+rVV10 force constants in VASP, 4 runs (100 to 103 atoms): 1,036 to 1,336 s each on 16 vCPUs (AMD EPYC, Intel Xeon).", "r²SCAN+rVV10 elastic constants in VASP, 6 runs (100 to 103 atoms): 2,015 to 4,732 s each on 16 vCPUs (AMD EPYC, Intel Xeon).", "HSE06 levels in VASP, 4 runs (100 to 103 atoms): 394 to 566 s each on 16 vCPUs (AMD EPYC, Intel Xeon).", "r²SCAN optical spectrum in VASP, 4 runs (100 to 103 atoms): 792 to 1,797 s each on 16 vCPUs (AMD EPYC, Intel Xeon)."]}